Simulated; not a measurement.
{"formula": "BaS", "space_group": "Fm-3m", "property": "relaxed structure and ground state", "method": {"name": "MS2", "program": "VASP 6.6.1", "in_general": "The crystal is relaxed with density functional theory in VASP, a plane-wave PAW code, using MS2, a meta-GGA functional, with spin. DFT starts from a learned potential's guess (PET-MAD or PET-OMat) where that lies near the starting structure, and from the starting structure too where the guess goes far. A few collinear magnetic orders are tried wherever a moment survives, and the relaxation keeps the starting symmetry unless such an order lowers it. All this is at 0 K, for perfectly ordered crystals, without zero-point energy, spin–orbit coupling, a Hubbard U or long-range dispersion forces. VASP gives the energies, forces and stresses, and our own optimiser moves the atoms and the cell, with the stress corrected for the finite cutoff. In our tests, runs on one structure settled in states up to 0.17 eV per atom apart, and volumes were up to 8% too small."}, "values": {"volume_Å3_per_atom": 32.83, "density_g_per_cm3": 4.28, "formation_energy_eV_per_atom": -2.305, "band_gap_eV": 2.53, "least_direct_gap_eV": 2.64, "magnetic_order": "none"}, "structure": {"cell": {"a": 6.404}, "sites": [["Ba", "4a", 0, 0, 0], ["S", "4b", 0.5, 0.5, 0.5]], "relaxed_in": "MS2", "starting_structure": "a measured one from the Crystallography Open Database", "before_relaxation": {"space_group": "Fm-3m", "cell": {"a": 6.388}, "sites": [["Ba", "4a", 0, 0, 0], ["S", "4b", 0.5, 0.5, 0.5]]}}, "measured": ["Measured at an unlisted temperature: a = 6.388 Å (Wyckoff, Crystal Structures, volume 1, 1963; COD 9008600). The relaxed volume is 0.8% larger."], "notes_on_the_results": {"notes": ["Relaxed BaS: space group Fm-3m, 2 atoms in the primitive cell, 32.83 Å³ per atom, 4.28 g/cm³", "Neighbours: Ba has 6 S at 3.20 Å [BaS₆ octahedron]. S has 6 Ba at 3.20 Å.", "Formation energy: −2.305 eV per atom, from bcc Ba (space group Im-3m) and orthorhombic S₈ (space group Fddd).", "Magnetism: no moments survive from a start with parallel spins.", "Band gap (MS2): 2.53 eV, indirect, from Γ to X. The least direct gap is 2.64 eV, at X."]}, "run_times": {"this_calculation": ["VASP, MS2 single point, 2 runs (2 atoms): 18 s (4×4×4 k-mesh, spin-polarised, light settings) and 29 s (7×7×7 k-mesh) on 4 vCPUs (AMD EPYC).", "The learned potential PET-OMat, finite-difference Hessian to precondition DFT's relaxation (2 atoms): 12 s on 4 vCPUs (AMD EPYC).", "VASP, MS2 relaxation (2 atoms, 4×4×4 k-mesh, 3 steps): 46 s on 4 vCPUs (AMD EPYC).", "VASP, MS2 single point with band energies (2 atoms, 5×5×5 k-mesh, bands at 66 k-points): 61 s on 4 vCPUs (AMD EPYC).", "Together these used 11 vCPU-minutes."]}}